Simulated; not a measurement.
{"formula": "BiMg30CoO32", "space_group": "P4/mmm", "property": "magnetic ground state among collinear orders", "method": {"name": "r²SCAN+U (U = 2.3 eV on Co)", "program": "dft", "known_error": "On oxides and halides with a U in our tests, it told rightly whether a magnet has a net moment or is an antiferromagnet in 158 of 184, missed measured ordered moments by 0.3 μB on average, and gave an order to 10 of 11 that really have none. Its competing phases and elements may have used any of our builds. Put on one zero, their energies agreed within 0.13 meV per atom in nine of ten, but about one magnetic run in fifty ended in another state."}, "notes": ["The moments are spins alone, and a site's is that within a sphere whose radius is about 0.4 of its atom's shortest bond.", "The values with spin–orbit coupling rest on a further run, with no atom moved and the spins started along c. All the others leave it out.", "In our tests on oxides, the gap in r²SCAN with a U missed measured ones by 0.5 eV on average, and was about as often too wide as too narrow.", "With spin–orbit coupling a gap in r²SCAN+U is usually too narrow, so it needn't be nearer the real one than the gap without."], "caution": "Some of these results are doubtful; see the notes after them.", "values": {"magnetic_order": "ferromagnetic", "kind_of_order_is_decided_in_this_method": false, "net_moment_μB_per_formula_unit": 2.0, "magnetisation_T": 0.038, "site_moments_μB": {"Co": 1.85}, "with_spin_orbit": {"sizes_of_spin_moments_μB": {"Co": 1.84}, "net_spin_moment_μB_per_formula_unit": 2.0}, "without_it_on_the_same_k_points": {"sizes_of_spin_moments_μB": {"Co": 1.85}, "net_spin_moment_μB_per_formula_unit": 2.0}}, "structure": {"cell": {"a": 8.511, "c": 8.506}, "sites": [["Bi", "1a", 0, 0, 0], ["Mg", "1b", 0, 0, 0.5], ["Mg", "1d", 0.5, 0.5, 0.5], ["Mg", "2e", 0, 0.5, 0.5], ["Mg", "2f", 0, 0.5, 0], ["Mg", "4j", 0.2609, 0.2609, 0], ["Mg", "4k", 0.252, 0.252, 0.5], ["Mg", "8s", 0.2585, 0, 0.2566], ["Mg", "8t", 0.2538, 0.5, 0.2484], ["Co", "1c", 0.5, 0.5, 0], ["O", "2g", 0, 0, 0.2673], ["O", "2h", 0.5, 0.5, 0.2629], ["O", "4i", 0, 0.5, 0.2543], ["O", "4l", 0.2659, 0, 0], ["O", "4m", 0.2516, 0, 0.5], ["O", "4n", 0.2394, 0.5, 0], ["O", "4o", 0.2486, 0.5, 0.5], ["O", "8r", 0.2492, 0.2492, 0.2492]], "relaxed_in": "r²SCAN+U (U = 2.3 eV on Co)", "starting_structure": "a calculated one from the Materials Project"}, "ground_state": {"method": "r²SCAN+U", "program": "dft", "energy_above_hull_meV_per_atom": 70}, "notes_on_the_results": {"notes": ["The magnetic order is undecided, since the lowest states are too close to rank with confidence. One of them has opposed spins and no net moment, and the values are for another. The spins lie 8.5 Å or more apart and hardly couple, so they would be paramagnetic at all but the lowest temperatures.", "This is the lowest state found from seven collinear starts. With the full k-points, and relaxed only where that promised a gain, the best other state, in which the share of Co–Co pairs that are opposed is 2/3 at 8.51 Å, lies within 0.1 meV per Co of it.", "The ground state's band edges weren't searched for again with spin–orbit coupling, so its gap with that may be too wide."]}}